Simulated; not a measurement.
{"material": "amorphous Si₀.₇Zn₀.₃O₁.₇ on 4H-SiC", "family": "amorphous insulators on GaN and silicon carbide", "design": {"channel": "4H-SiC", "host": "Si", "guest": "Zn", "share": 0.3, "nitrogen": 0}, "what": "one cell of amorphous Si₀.₇Zn₀.₃O₁.₇", "formula": "Zn13O75Si31", "method": "Quenched from the melt with the learned potential PET-MAD, which also gave the vibrations, and relaxed with its cell in r²SCAN (our DFT code). The gap with vibrations is from one snapshot, so its difference from the gap at rest is noisy. A gap is at Γ. It passes over one filled level for every 20 anions, and up to as many empty ones that are spread over fewer than ten atoms. The optical permittivity is from r²SCAN in VASP.", "check_against_measurements": {"summary": "Barriers for holes were compared with 18 photoemission values from three groups, mostly of simple oxides on GaN. A change of insulator within one group's values was 0.63 eV off, against 1.03 eV for predicting no change, but among the metal oxides alone it was hardly better than predicting no change. Barriers for electrons failed the same check (1.6 eV off, no better than no change), and oxynitrides, the interface's own dipole and the other properties are unchecked.", "properties": {"barrier for holes": {"bar": "missed, with an error in a change of 0.63 eV, where 0.5 was allowed and predicting no change gives 1.03", "least_change_taken_as_resolved": "0.65 eV"}}, "failed": {"barrier for electrons": "an error in a change of 1.63 eV, against a bar of 0.50 and 1.60 for predicting no change"}}, "known_limit": "Against 12 measured cases on GaN and SiC, ten of this method's conduction edges were within about 0.8 eV, as often high as low. MgO's was about 3 eV too low, and that of an oxide of Al and Ti 1.5 eV too high. So a change in the barrier for electrons between insulators was no better than predicting none.", "caveats": ["By our own rule, a cell is partly crystallised if its cations' strongest Bragg peak is over half a perfect crystal's. Glassy ones have 0.15 to 0.4 of it, and some lie between.", "The hybrid's gaps of these glasses can miss those of real films by about 2 eV either way. Silica's is 9.9 eV against a measured 8.9 (Afanas'ev and Stesmans, 2000), and MgO's barriers on GaN are 2.3 eV for holes and 0.1 for electrons, against a measured 1.2 and 2.8 (Supardan and colleagues, 2019)."], "quench_ps": 13.8, "partly_crystallised": false, "density_g_cm3": 2.785, "optical_permittivity_zz": 2.324, "gap_ev": {"r2scan": 3.49, "hse06": 4.746, "dielectric_dependent_pbe0": 7.371, "dielectric_dependent_pbe0_with_vibrations": 6.855}, "cations": {"Si": {"anions_around": 4.0, "median_bond_angstrom": 1.621}, "Zn": {"anions_around": 3.692, "median_bond_angstrom": 1.955}}, "largest_force_left_ev_angstrom": 0.047, "structure_from_learned_potential": {"lattice_angstrom": [[12.092, 0.0, 0.0], [0.0, 12.092, 0.0], [0.0, 0.0, 12.092]], "sites_fractional": [["O", 0.7243, 0.311, 0.0312], ["O", 0.5247, 0.1085, 0.5439], ["O", 0.4782, 0.6766, 0.6572], ["O", 0.9428, 0.9699, 0.4067], ["O", 0.9344, 0.7382, 0.4377], ["O", 0.7948, 0.5176, 0.4313], ["O", 0.0475, 0.4765, 0.4591], ["Zn", 0.0856, 0.0445, 0.8134], ["O", 0.6134, 0.9192, 0.0944], ["O", 0.7403, 0.825, 0.4091], ["O", 0.7456, 0.0641, 0.4902], ["O", 0.7702, 0.6833, 0.5746], ["O", 0.1196, 0.3706, 0.1916], ["O", 0.1224, 0.9129, 0.8909], ["Si", 0.2263, 0.2904, 0.6439], ["O", 0.5294, 0.5382, 0.0019], ["Si", 0.0509, 0.5836, 0.7904], ["Si", 0.0232, 0.8265, 0.8706], ["O", 0.072, 0.7131, 0.8193], ["Zn", 0.0332, 0.4839, 0.1477], ["O", 0.8368, 0.128, 0.3062], ["Zn", 0.9786, 0.8464, 0.3238], ["Zn", 0.232, 0.6226, 0.9772], ["Si", 0.5158, 0.7565, 0.7614], ["Zn", 0.3797, 0.0237, 0.0871], ["O", 0.6941, 0.1143, 0.1443], ["Si", 0.9105, 0.9124, 0.0726], ["O", 0.1853, 0.3477, 0.9829], ["O", 0.4631, 0.1472, 0.0801], ["Si", 0.6096, 0.8385, 0.3839], ["Si", 0.8465, 0.268, 0.9913], ["Si", 0.3887, 0.8081, 0.9665], ["O", 0.4725, 0.1425, 0.7572], ["O", 0.8057, 0.9738, 0.0204], ["Zn", 0.5024, 0.9976, 0.8263], ["O", 0.2626, 0.7727, 0.9991], ["Si", 0.5811, 0.7957, 0.1297], ["O", 0.1498, 0.1736, 0.1107], ["O", 0.6274, 0.7096, 0.817], ["O", 0.1506, 0.604, 0.1095], ["Zn", 0.6239, 0.3712, 0.6692], ["O", 0.8982, 0.2318, 0.6979], ["Si", 0.6526, 0.5753, 0.0385], ["O", 0.1098, 0.2205, 0.6381], ["O", 0.6224, 0.0685, 0.934], ["Si", 0.7258, 0.5603, 0.533], ["O", 0.928, 0.5612, 0.8371], ["O", 0.93, 0.2115, 0.0805], ["O", 0.851, 0.8798, 0.5944], ["Si", 0.4477, 0.2755, 0.0886], ["Si", 0.4774, 0.4536, 0.9103], ["O", 0.4992, 0.314, 0.6092], ["Si", 0.1308, 0.5084, 0.5525], ["Si", 0.8671, 0.0741, 0.4251], ["O", 0.1125, 0.8002, 0.2208], ["O", 0.2696, 0.8098, 0.4272], ["O", 0.7281, 0.4884, 0.65], ["O", 0.3925, 0.6258, 0.4552], ["Si", 0.2708, 0.6767, 0.4341], ["O", 0.8303, 0.1765, 0.8976], ["O", 0.003, 0.6156, 0.2551], ["Si", 0.6808, 0.0242, 0.0451], ["Si", 0.4581, 0.1919, 0.6307], ["O", 0.3428, 0.4841, 0.9068], ["O", 0.9982, 0.0398, 0.6727], ["O", 0.0131, 0.0027, 0.0866], ["O", 0.5217, 0.8831, 0.7281], ["Si", 0.6153, 0.0784, 0.4506], ["Si", 0.8718, 0.5102, 0.9458], ["O", 0.9022, 0.3807, 0.9437], ["O", 0.6898, 0.4978, 0.1419], ["O", 0.5396, 0.7794, 0.478], ["O", 0.2152, 0.4041, 0.576], ["O", 0.3274, 0.3105, 0.135], ["Zn", 0.1666, 0.8851, 0.07], ["O", 0.8826, 0.84, 0.1824], ["Si", 0.6731, 0.3652, 0.1452], ["O", 0.0583, 0.1482, 0.9176], ["Zn", 0.9383, 0.572, 0.4099], ["O", 0.9417, 0.1623, 0.4974], ["O", 0.2225, 0.631, 0.3149], ["Zn", 0.8967, 0.688, 0.1487], ["O", 0.5942, 0.5696, 0.5035], ["O", 0.1958, 0.6244, 0.5319], ["O", 0.2405, 0.3323, 0.7735], ["Zn", 0.5709, 0.2093, 0.8683], ["O", 0.4738, 0.3233, 0.9582], ["Si", 0.8846, 0.9573, 0.6938], ["O", 0.321, 0.2018, 0.6117], ["O", 0.7408, 0.5446, 0.9379], ["Si", 0.195, 0.3019, 0.1106], ["O", 0.4623, 0.7696, 0.0749], ["Si", 0.7219, 0.1761, 0.2609], ["O", 0.58, 0.7871, 0.2623], ["O", 0.6225, 0.1688, 0.3503], ["O", 0.5504, 0.4557, 0.8027], ["O", 0.577, 0.9673, 0.3856], ["O", 0.7417, 0.3078, 0.2418], ["O", 0.9167, 0.558, 0.0623], ["O", 0.4007, 0.9405, 0.9494], ["Si", 0.7972, 0.176, 0.7679], ["Si", 0.0377, 0.1345, 0.0466], ["Si", 0.129, 0.6647, 0.2271], ["Si", 0.8265, 0.7823, 0.5038], ["O", 0.7915, 0.045, 0.7316], ["Si", 0.9884, 0.1713, 0.6199], ["O", 0.543, 0.3383, 0.158], ["O", 0.4172, 0.7375, 0.8574], ["Zn", 0.669, 0.5739, 0.7687], ["O", 0.686, 0.2464, 0.759], ["O", 0.9621, 0.8118, 0.9922], ["O", 0.2697, 0.9567, 0.1682], ["Zn", 0.2612, 0.8799, 0.2969], ["Si", 0.2298, 0.4115, 0.8771], ["O", 0.0647, 0.5376, 0.6699], ["O", 0.9289, 0.8805, 0.7934], ["Si", 0.4998, 0.6613, 0.5257], ["O", 0.148, 0.5228, 0.8673], ["O", 0.6676, 0.7014, 0.0808]]}, "structure_after_r2scan": {"lattice_angstrom": [[11.82, 0.255, 0.281], [0.255, 12.237, -0.234], [0.281, -0.234, 12.058]], "sites_fractional": [["O", 0.7261, 0.3048, 0.0344], ["O", 0.5426, 0.1108, 0.5625], ["O", 0.4679, 0.6856, 0.6604], ["O", 0.9639, 0.9736, 0.3934], ["O", 0.9421, 0.7327, 0.4403], ["O", 0.802, 0.5145, 0.4293], ["O", 0.0573, 0.467, 0.4467], ["Zn", 0.1046, 0.0407, 0.7813], ["O", 0.6256, 0.9139, 0.0919], ["O", 0.7417, 0.8072, 0.4052], ["O", 0.7641, 0.0704, 0.4882], ["O", 0.7717, 0.6801, 0.5786], ["O", 0.0918, 0.3632, 0.1864], ["O", 0.1402, 0.8979, 0.8142], ["Si", 0.2266, 0.2827, 0.6443], ["O", 0.5163, 0.5419, 0.0166], ["Si", 0.0433, 0.5763, 0.7811], ["Si", 0.0314, 0.8293, 0.8344], ["O", 0.0593, 0.7052, 0.7866], ["Zn", 0.0313, 0.4885, 0.1367], ["O", 0.8456, 0.1263, 0.2965], ["Zn", 0.9801, 0.837, 0.3273], ["Zn", 0.2353, 0.6345, 0.9721], ["Si", 0.5093, 0.7619, 0.7657], ["Zn", 0.3609, 0.041, 0.1069], ["O", 0.6889, 0.1117, 0.1491], ["Si", 0.9265, 0.914, 0.0576], ["O", 0.1792, 0.3518, 0.981], ["O", 0.4487, 0.1559, 0.0758], ["Si", 0.6093, 0.8392, 0.3887], ["Si", 0.8537, 0.2659, 0.9864], ["Si", 0.3789, 0.8208, 0.9772], ["O", 0.468, 0.1428, 0.7747], ["O", 0.8187, 0.9806, 0.0161], ["Zn", 0.4961, 0.0005, 0.8426], ["O", 0.2489, 0.7868, 0.0088], ["Si", 0.5771, 0.8013, 0.1327], ["O", 0.1629, 0.1721, 0.0969], ["O", 0.6256, 0.7153, 0.8132], ["O", 0.1655, 0.5959, 0.1092], ["Zn", 0.6188, 0.375, 0.6765], ["O", 0.8874, 0.234, 0.6815], ["Si", 0.6432, 0.5702, 0.0504], ["O", 0.1098, 0.2131, 0.6434], ["O", 0.6242, 0.0655, 0.9396], ["Si", 0.728, 0.5589, 0.5344], ["O", 0.9174, 0.5562, 0.8321], ["O", 0.9385, 0.2054, 0.0691], ["O", 0.8415, 0.8821, 0.5852], ["Si", 0.4397, 0.2839, 0.0928], ["Si", 0.4722, 0.4593, 0.9195], ["O", 0.4893, 0.3131, 0.6344], ["Si", 0.1339, 0.4901, 0.5463], ["Si", 0.8848, 0.0795, 0.4134], ["O", 0.1211, 0.7917, 0.2323], ["O", 0.247, 0.8, 0.4454], ["O", 0.7246, 0.4867, 0.6476], ["O", 0.3942, 0.6297, 0.4548], ["Si", 0.2638, 0.6686, 0.4415], ["O", 0.8423, 0.1792, 0.8861], ["O", 0.0029, 0.6178, 0.2499], ["Si", 0.6858, 0.0217, 0.0464], ["Si", 0.4605, 0.1892, 0.6491], ["O", 0.3344, 0.4896, 0.9104], ["O", 0.9914, 0.0401, 0.6539], ["O", 0.0319, 0.0002, 0.0787], ["O", 0.5102, 0.8872, 0.7379], ["Si", 0.6297, 0.0807, 0.4593], ["Si", 0.8679, 0.5077, 0.9446], ["O", 0.9062, 0.3799, 0.9464], ["O", 0.6822, 0.4922, 0.1485], ["O", 0.5327, 0.7857, 0.4822], ["O", 0.2196, 0.3832, 0.5628], ["O", 0.3154, 0.3264, 0.14], ["Zn", 0.1661, 0.8904, 0.1115], ["O", 0.8992, 0.8446, 0.1675], ["Si", 0.6688, 0.361, 0.1509], ["O", 0.079, 0.1317, 0.9038], ["Zn", 0.947, 0.5669, 0.4047], ["O", 0.9604, 0.168, 0.4809], ["O", 0.2228, 0.6216, 0.3204], ["Zn", 0.9005, 0.694, 0.1433], ["O", 0.5961, 0.5767, 0.5039], ["O", 0.1961, 0.6062, 0.5381], ["O", 0.2368, 0.3394, 0.7695], ["Zn", 0.5696, 0.2059, 0.8812], ["O", 0.4719, 0.332, 0.9649], ["Si", 0.8789, 0.9613, 0.6831], ["O", 0.3244, 0.1881, 0.6197], ["O", 0.7317, 0.5366, 0.9432], ["Si", 0.1864, 0.3043, 0.1069], ["O", 0.4548, 0.7841, 0.0825], ["Si", 0.7241, 0.1746, 0.2627], ["O", 0.5714, 0.7993, 0.2661], ["O", 0.6265, 0.1677, 0.3606], ["O", 0.5489, 0.4666, 0.8109], ["O", 0.5902, 0.9693, 0.3991], ["O", 0.7369, 0.3047, 0.2457], ["O", 0.9153, 0.5645, 0.0554], ["O", 0.3878, 0.9512, 0.966], ["Si", 0.7937, 0.1804, 0.7632], ["Si", 0.0527, 0.1286, 0.0328], ["Si", 0.1359, 0.6571, 0.229], ["Si", 0.825, 0.7751, 0.5053], ["O", 0.7817, 0.052, 0.7253], ["Si", 0.9889, 0.1698, 0.6087], ["O", 0.5361, 0.337, 0.1653], ["O", 0.4106, 0.7438, 0.8678], ["Zn", 0.6696, 0.5751, 0.7751], ["O", 0.68, 0.2553, 0.771], ["O", 0.9865, 0.8236, 0.9669], ["O", 0.2717, 0.963, 0.2036], ["Zn", 0.2596, 0.8813, 0.3256], ["Si", 0.2225, 0.4175, 0.8774], ["O", 0.0618, 0.5092, 0.6671], ["O", 0.9212, 0.8854, 0.78], ["Si", 0.4963, 0.6689, 0.5283], ["O", 0.1378, 0.5283, 0.8682], ["O", 0.661, 0.6956, 0.0891]]}, "run_times": ["r²SCAN and HSE06 on the channel's crystal in our DFT code (8 atoms): 8 s on 16 vCPUs (Intel Xeon).", "melt, quench and vibrations of the glass with PET-MAD, 6 runs (119 atoms): 2,493 to 3,565 s each on 4 vCPUs (AMD EPYC).", "r²SCAN relaxation of the glass in our DFT code, 6 runs (119 atoms): 314 to 859 s each on 16 vCPUs (AMD EPYC).", "levels of the glass in our DFT code, once with HSE06 and twice with dielectric-dependent PBE0, 6 runs (119 atoms): 268 to 503 s each on 16 vCPUs (AMD EPYC, Intel Xeon).", "melt and quench of the insulator on the channel with PET-MAD, 10 runs (288 atoms): 890 to 1,532 s each on 16 vCPUs (AMD EPYC, Intel Xeon).", "r²SCAN relaxation of the stack in our DFT code, 10 runs (384 atoms): 181 to 526 s each on 16 vCPUs (AMD EPYC, Intel Xeon)."]}